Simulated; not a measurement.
{"formula": "Mn2CoGa", "space_group": "Imm2", "property": "relaxed structure and formation energy", "method": {"name": "r²SCAN", "program": "dft", "known_error": "On magnetic metals in our tests, it missed measured formation enthalpies by 0.08 eV per atom and volumes by 2% on average. Its competing phases and elements may have used one too. Put on one zero, their energies agreed within 0.13 meV per atom in nine of ten, but about one magnetic run in fifty ended in another state."}, "notes": ["A learned potential took the relaxation's first steps, and DFT finished it. No distortion of lower symmetry was looked for, except any that an order of spins or orbitals brings, so the crystal may be unstable against one.", "The hull is built from a list of measured and predicted phases of these elements, in the same method. Most of those were relaxed by a learned potential and then loosely by DFT, which in a few left the potential's cell as it was.", "In our tests the cohesive energies of 22 transition metals missed by 0.4 eV per atom on average, and a compound carries its elements' errors in proportion.", "The states at the Fermi level are averaged over about 0.1 eV.", "A label such as Mn1 counts that element's sites, in the structure's order.", "The formation energy is relative to antiferromagnetic δ-Mn (lower in r²SCAN than its usual form), ferromagnetic fcc Co (lower in r²SCAN than its usual form) and α-Ga.", "r²SCAN puts the magnetic metals Cr, Fe and Co too low in energy beside many of their compounds, so one that has been made can seem unstable, most of all where that element is among its competing phases. In our tests, the formation energies of CoSb, Co₂P, Zr₂Co, HfCo₂, FeGe, FeSi and Cr₃Si lay about 0.1 to 0.2 eV per atom above measured ones, but those of Pt's alloys with Cr or Fe (CrPt₃, FePt, FePt₃ and Fe₃Pt) lay about as far below.", "r²SCAN can give a metal moments that are too large, or that the real one lacks, and can choose the wrong order.", "r²SCAN's large moments on Mn made several metals' volumes over 5% too large in our tests."], "caution": "Some of these results are doubtful; see the notes after them.", "structure": {"cell": {"a": 3.13, "b": 4.135, "c": 8.097}, "sites": [["Mn", "2a", 0, 0, 0], ["Mn", "2b", 0, 0.5, 0.2464], ["Co", "2a", 0, 0, 0.5007], ["Ga", "2b", 0, 0.5, 0.759]], "relaxed_in": "r²SCAN", "before_relaxation": {"source": "a calculated one from the Materials Project", "space_group": "F-43m", "cell": {"a": 5.893}, "sites": [["Mn", "4a", 0, 0, 0], ["Mn", "4c", 0.25, 0.25, 0.25], ["Co", "4b", 0.5, 0.5, 0.5], ["Ga", "4d", 0.75, 0.75, 0.75]]}}, "values": {"formation_energy_eV_per_atom": -0.237, "energy_above_hull_meV_per_atom": 40, "cohesive_energy_eV_per_atom": 3.74, "band_gap_eV": 0.0, "states_at_fermi_level_per_eV_per_atom": 0.29, "unenhanced_sommerfeld_coefficient_mJ_per_K2_per_mol_of_atoms": 0.67, "density_g_per_cm3": 7.56, "volume_Å3_per_atom": 13.1, "magnetic_order": "antiferromagnetic", "kind_of_order_is_decided_in_this_method": false, "net_moment_μB_per_formula_unit": 0.0, "dimensions_of_bonding": 3, "is_polar": true, "nearest_neighbours_Å": {"Co–Ga": 2.51, "Mn–Co": 2.53, "Mn–Mn": 2.58}, "neighbours": {"Mn1": "4 Mn (2 at 2.58 and 2 at 2.87 Å), 4 Co at 2.59 Å and 4 Ga (2 at 2.62 and 2 at 2.84 Å)", "Mn2": "4 Co (2 at 2.53 and 2 at 2.92 Å), 4 Mn (2 at 2.58 and 2 at 2.87 Å) and 4 Ga at 2.59 Å", "Co": "4 Ga (2 at 2.51 and 2 at 2.94 Å) and 8 Mn (2 at 2.53, 4 at 2.59 and 2 at 2.92 Å)", "Ga": "4 Co (2 at 2.51 and 2 at 2.94 Å) and 8 Mn (4 at 2.59, 2 at 2.62 and 2 at 2.84 Å)"}, "shortest_distances_of_other_pairs_Å": {"Co–Co": 3.13, "Ga–Ga": 3.13}, "lowest_mixture_of_other_formulas": [{"formula": "Mn2Co", "space_group": "I4/mmm", "share_of_atoms": 0.375, "formation_energy_eV_per_atom": -0.227, "structure_is_from": "our own calculations"}, {"formula": "MnGa", "space_group": "P4/mmm", "share_of_atoms": 0.375, "formation_energy_eV_per_atom": -0.236, "structure_is_from": "the Materials Project"}, {"formula": "Co2MnGa", "space_group": "Fm-3m", "share_of_atoms": 0.25, "formation_energy_eV_per_atom": -0.223, "structure_is_from": "the Materials Project"}], "energy_above_that_mixture_meV_per_atom": -8}, "measured": ["Measured on Mn2CoGa (F-43m): band gap 0 eV (metallic, no gap).", "Measured on Mn2CoGa (F-43m): net moment 0.512 μB/atom (at 2 K, by magnetometry, on a single crystal).", "Measured on Mn2CoGa (F-43m): saturation moment per atom 0.495 μB (polycrystal, 5 K, SQUID).", "Measured on Mn2CoGa (F-43m): saturation moment per atom 0.525 μB (5 K, magnetometry)."], "notes_on_the_results": {"notes": ["The crystal's relaxation began in space group F-43m with 4 atoms in the primitive cell, and didn't keep that symmetry.", "The crystal lies 40 meV per atom above another structure of this formula, one from our own calculations in space group Cmcm. That structure has a formation energy of −0.277 eV per atom and 13.0 Å³ per atom, and is listed with 8 atoms in its primitive cell. On its own mesh of k-points, that structure's gap is zero in r²SCAN.", "Another structure of this formula, one from the Materials Project in space group F-43m, lies 26 meV per atom above the crystal.", "The magnetic order is undecided, since the order that was lowest in rougher runs has no final run on this structure.", "The pattern of the opposed spins is in doubt, since the order that was lowest in rougher runs seems to lack a change of structure by which the ground state gained.", "Against the structure on which the magnetic orders were first compared, the lowest one's relaxation strains the crystal by up to 35.4% and shifts atoms by up to 0.05 Å.", "Its electrons could fill whole bands, but these overlap the next by at least 0.84 eV."]}, "run_times": {"relaxation_and_ground_state": ["r²SCAN single point, 10 runs (spin-polarised): from 5 s (4 atoms, 6×6×6 k-mesh) to 89 s (8 atoms, 768 k-points) on 4 vCPUs, summing to 3.4 min.", "r²SCAN single point, 2 runs (8 atoms, 512 k-points, spin-polarised, light settings): 3 s each on one H100 GPU.", "r²SCAN single point, 2 runs (8 atoms, spin-polarised): 7 s (512 k-points, light settings) and 21 s (768 k-points) on 16 vCPUs.", "r²SCAN relaxation, 6 runs (spin-polarised): from 8 s (4 atoms, 9×9×9 k-mesh, 6 steps) to 83 s (8 atoms, 378 k-points, 7 steps) on 4 vCPUs, summing to 2.5 min.", "r²SCAN relaxation, 3 runs (spin-polarised): from 8 s (8 atoms, 378 k-points, 4 steps) to 25 s (8 atoms, 392 k-points, 15 steps) on 16 vCPUs (AMD EPYC), summing to 43 s.", "r²SCAN single point, 7 runs (spin-polarised, light settings): from 13 s (4 atoms, 1,024 k-points) to 3.1 min (8 atoms, 512 k-points) on 4 vCPUs, summing to 10 min.", "r²SCAN single point (8 atoms, 512 k-points, spin-polarised, light settings): 26 s on one H100 GPU.", "r²SCAN single point, 2 runs (8 atoms, 512 k-points, spin-polarised, light settings): 74 s to 2.1 min each on 16 vCPUs.", "r²SCAN single point, with its SCF unconverged, 2 runs (8 atoms, 512 k-points, spin-polarised, light settings): 4.3 to 16 min each on 4 vCPUs.", "r²SCAN single point with band energies (8 atoms, 768 k-points, bands at 353 k-points, spin-polarised): 25 s on 16 vCPUs (AMD EPYC).", "Together these used 3.7 vCPU-hours and 32 s of an H100."]}}